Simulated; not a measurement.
{"formula": "MgWNi6", "space_group": "P4/mmm", "property": "electric field gradients and quadrupole couplings", "method": {"name": "r²SCAN", "program": "our DFT code", "known_error": "In our tests on 74 crystals, 83 quadrupole couplings of various elements lay typically 10% from the measured ones, and within 25% four times in five, though small ones can be far off."}, "notes": ["The gradients are for atoms at rest. Vzz is the tensor's principal value of largest size. A coupling is the size of eQVzz/h, for the isotope's tabulated quadrupole moment Q (Stone, IAEA, INDC(NDS)-0833, 2021). A site's number counts its element's sites in the structure's order.", "Spin–orbit coupling is left out, which can move the gradients at and beside W. In our tests it moved some heavy elements' by next to nothing, and Bi's in Bi₂Se₃ by over half.", "We haven't compared a gradient at W with measurement, so the known error doesn't cover it."], "caution": "Some of these results are doubtful; see the notes after them.", "values": {"sites": {"Mg": {"Vzz_1e21_V_per_m2": 0.17, "asymmetry": 0.0, "Vzz_axis": "along c", "isotope": "25Mg", "quadrupole_coupling_size_MHz": 0.817, "highest_NQR_line_MHz": 0.245}, "W": {"Vzz_1e21_V_per_m2": 1.26, "asymmetry": 0.0}, "Ni1": {"Vzz_1e21_V_per_m2": -1.69, "asymmetry": 0.0, "isotope": "61Ni", "quadrupole_coupling_size_MHz": 6.63, "highest_NQR_line_MHz": 3.31}, "Ni2": {"Vzz_1e21_V_per_m2": -3.49, "asymmetry": 0.0, "isotope": "61Ni", "quadrupole_coupling_size_MHz": 13.7, "highest_NQR_line_MHz": 6.84}, "Ni3": {"Vzz_1e21_V_per_m2": -3.21, "asymmetry": 0.45, "isotope": "61Ni", "quadrupole_coupling_size_MHz": 12.6, "highest_NQR_line_MHz": 6.49}}}, "structure": {"cell": {"a": 3.604, "c": 7.153}, "sites": [["Mg", "1a", 0, 0, 0], ["W", "1b", 0, 0, 0.5], ["Ni", "1c", 0.5, 0.5, 0], ["Ni", "1d", 0.5, 0.5, 0.5], ["Ni", "4i", 0, 0.5, 0.2588]], "relaxed_in": "r²SCAN", "starting_structure": "a guess, made by putting other elements into a structure that a learned potential had relaxed, and scaling its cell"}, "ground_state": {"method": "r²SCAN", "program": "our DFT code", "energy_above_hull_meV_per_atom": 6, "magnetic_order": "none"}, "notes_on_the_results": {"notes": ["The gradient at Ni1, Ni2 and Ni3 is less sure than the known error says. In our repeats of gradients over 0.3 × 10²¹ V/m² that passed our other checks, our DFT code's and VASP's sizes differed by over a quarter at 17 of 48 sites of Ni and 12 of 44 of Ir, against 4% of all others.", "At W, Ni1, Ni2 and Ni3, a coarser mesh of k-points may change the gradient by up to a quarter, or by 0.04 × 10²¹ V/m² where it is small."]}, "run_times": {"this_property": ["Our DFT code, r²SCAN single point with electric field gradients (8 atoms, 4,096 k-points): 14 s on 16 vCPUs (AMD EPYC).", "Our DFT code, r²SCAN single point with electric field gradients (8 atoms, 1,944 k-points): 43 s on 4 vCPUs (Intel Xeon).", "Together these used 6.6 vCPU-minutes."]}}